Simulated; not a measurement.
{"formula": "Bi4GeSe7", "space_group": "P-3m1", "property": "orbital make-up of the electronic states", "method": {"name": "r²SCAN+rVV10, with Löwdin's projections of the states", "program": "our DFT code", "known_error": "In our tests on 61 crystals, our DFT code and VASP agreed within 0.05 eV on a centre and 1 point on a share nine times in ten, but another choice of orbitals often changes a share by 10 to 60% of itself, and typically moves a centre by 0.1 eV, or by 0.3 for an early metal's d and 0.7 for a metal's p."}, "notes": ["Our DFT code projects the states on free atoms' orbitals, made orthogonal by Löwdin's method, and our own script averages over energy, so counts and shares are approximate.", "A shell's centre is the mean energy of the middle 80% of its filled states, over all its element's atoms, and its marks are the means around their 10% and 90% points. Its count includes its share of the bonds, so a formally empty shell has one too.", "Energies are from the valence-band top, and states are counted down to −17 eV. A shell may have gaps between its marks, so its centre is a mean and needn't be a level. Weight in a distant band can pull a mark far out, and the centre too.", "The shares of the highest filled and the lowest empty state are means over any states that are degenerate with them. Those within 0.3 eV can differ, since a flatter band nearby can outweigh that state.", "The rest of the states lies in shells that aren't named, such as most elements' outer s, or in no orbital, as between the atoms.", "These states are calculated without spin–orbit coupling, which would split Bi 6p and Se 4p, and could mix or swap the make-up of the band edges.", "The remaining notes are on the crystal's structure and ground state.", "The ground state's two gaps alone don't show whether spin–orbit coupling has inverted the bands.", "Without spin–orbit coupling, the gap in r²SCAN+rVV10 of a compound of Pb, Bi or Po can be far wider than the real one, as it is in PbTe and Bi₂Te₃.", "With spin–orbit coupling a gap in r²SCAN+rVV10 is usually too narrow, unless the bands are inverted, so it needn't be nearer the real one than the gap without."], "structure": {"cell": {"a": 4.114, "c": 22.829}, "sites": [["Bi", "2d", "1/3", "2/3", 0.1541], ["Bi", "2d", "1/3", "2/3", 0.4148], ["Ge", "1a", 0, 0, 0], ["Se", "1b", 0, 0, 0.5], ["Se", "2c", 0, 0, 0.2228], ["Se", "2d", "1/3", "2/3", 0.654], ["Se", "2d", "1/3", "2/3", 0.9321]], "relaxed_in": "r²SCAN+rVV10", "starting_structure": "a calculated one from the Alexandria database"}, "values": {"filled_shells": {"Bi 6s": {"electrons_per_atom": 2.0, "centre_eV": -10.53, "lower_mark_eV": -13.8, "upper_mark_eV": -4.0}, "Bi 6p": {"electrons_per_atom": 2.4, "centre_eV": null, "lower_mark_eV": null, "upper_mark_eV": -2.0}, "Ge 4s": {"electrons_per_atom": 1.9, "centre_eV": -6.77, "lower_mark_eV": -10.1, "upper_mark_eV": -0.5}, "Ge 4p": {"electrons_per_atom": 1.9, "centre_eV": null, "lower_mark_eV": null, "upper_mark_eV": -1.7}, "Se 4p": {"electrons_per_atom": 4.5, "centre_eV": -2.55, "lower_mark_eV": -5.5, "upper_mark_eV": -0.8}}, "shares_within_0.3_eV_of_the_valence_band_top_percent": {"Se 4p": 77, "Ge 4s": 8, "Bi 6s": 8, "Bi 6p": 3, "Ge 4p": 1, "the rest": 3}, "shares_within_0.3_eV_of_the_conduction_band_bottom_percent": {"Bi 6p": 47, "Ge 4p": 21, "Se 4p": 11, "Bi 6s": 1, "the rest": 20}, "shares_of_the_highest_filled_state_percent": {"Se 4p": 82, "Bi 6s": 13, "Ge 4s": 2, "the rest": 3}, "shares_of_the_lowest_empty_state_percent": {"Bi 6p": 50, "Ge 4p": 24, "Se 4p": 2, "the rest": 24}}, "ground_state": {"method": "r²SCAN+rVV10", "program": "our DFT code", "energy_above_hull_meV_per_atom": 16, "magnetic_order": "none"}, "notes_on_the_results": {"notes": ["Part of Bi 6p lies far down, among the s bands, which pull its lower mark down to −11.1 eV, and can pull its centre too, which comes out at −4.07 eV, so neither is given as a value.", "Part of Ge 4p lies far down, among the s bands, which pull its lower mark down to −12.4 eV, and can pull its centre too, which comes out at −4.16 eV, so neither is given as a value."]}, "run_times": {"this_property": ["Our DFT code, r²SCAN+rVV10 single point with density of states (12 atoms, 192 k-points, 768-point k-mesh for the density of states): 21 s on 16 vCPUs (AMD EPYC)."]}}